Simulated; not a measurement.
{"step": "Ti(CH3)Cl3* → TiCl3* + CH3*", "face": "γ-TiAl(110)", "about": "Part of a network of reactions for the thermal atomic layer deposition of TiAl on itself. The slab was cut from the crystal at rev-vdW-DF2's lattice (a = 2.808, c = 4.064 Å), and is 8.4 Å thick, with its lowest 57% of atoms held and Al outermost. Its indices are those of the usual four-atom cell, whose a is √2 times that one. In rev-vdW-DF2 it had the lowest surface energy, by only 1 to 3%, of 8 endings of 5 low-index faces that aren't polar, each in its smallest cell, at chemical potentials midway between those of the film's equilibria with its two neighbouring solids. In rev-vdW-DF2's tests of this slab with Cl, CO and an adatom, a finer k-mesh than the energies' moved an energy of adsorption by up to 0.02 eV (1.3%), a wider cell (where the site was the same) by 0.02 eV (1.4%), and more held layers by 0.09 eV (6.0%), where the percentages are of those energies' mean size. The film is taken to be this form of the crystal, though it may grow in another, or be amorphous. The clean slab has no moment in rev-vdW-DF2, but r²SCAN+rVV10 has a magnetic state that is 5 meV an atom lower, which isn't used.", "method": "Plane-wave PAW DFT in our DFT code. rev-vdW-DF2 made the structures and vibrations, from starts that learned potentials proposed, and r²SCAN+rVV10, optB88-vdW and RPBE are single points on those structures. optB88-vdW is close kin to rev-vdW-DF2, so their agreement shows little, and RPBE has no dispersion, so it binds large fragments too weakly. A star marks what is adsorbed. Each fragment is alone in its cell on a clean face, where a film that grows is crowded and rough. Energies are electronic, with no zero-point energy unless they say so. The slab is Al48Ti36, with its lowest 48 atoms held, in a cell of 1.37 nm² by 25 Å, with a dipole correction. Its k-mesh is 2×2 shifted for structures and 3×3 for energies, which are extrapolated from a Gaussian smearing of 0.2 eV. Each energy had a search for lower electronic states. rev-vdW-DF2's also tested for a magnet, and the other methods have spin only where it found one. Wavenumbers are with the slab held still, so by the reduced mass the stretch of a bond to one of its atoms is too low, by up to about half where that atom is much the lighter. Reactants and products are each at their lowest found, and apart, from runs that aren't among those timed here. For a metal complex that any cycle doses, a whole silane, H2, O2, O3 and N2O, that is only among the forms in which it lands from the gas. Free molecules and solids were relaxed in rev-vdW-DF2 too, in cells and meshes of their own, and each method has one cutoff for them and the slab. Atoms count as bonded within 1.22 times the sum of their covalent radii plus 0.1 Å, and hollows of different stacking aren't told apart.", "search": "The learned potential PET-MAD began 18 scans and 40 guesses with the bonds half made, and refined the lowest, which it also tried at 24 other places. Another learned potential climbed from 32 copies of the lowest tops. DFT tried 3 of the lowest paths, and a lower one may exist. Moves between sites and conformers are taken to be faster than the step. One calculator jumped between all these structures, which is the likely cause of any warning on its trajectory's energy.", "known_errors": ["Against 15 barriers of small molecules on Ru, Rh, Ir and NiAl, derived from measurements (three are those of functionals that match molecular beams, one of them RPBE), the mean absolute error was 0.41 eV (46% of the mean size) in rev-vdW-DF2, 0.50 (55%) in r²SCAN+rVV10, 0.35 (39%) in optB88-vdW and 0.16 (18%) in RPBE. On average rev-vdW-DF2 put the 7 from the gas 0.56 eV (77%) too low, the 5 splittings on the surface 0.29 eV (31%) too low and the 3 recombinations 0.28 eV (22%) too high. In rev-vdW-DF2, 29 differences between them of over 0.2 eV (0.87 on average) were 58% off, and 86% had the right sign. So rev-vdW-DF2 missed our pass mark (0.2 eV and 25%, with differences under 50% off and 85% right in sign). RPBE met it. Trends between faces are barely tested. No measured case had a halogen, a precursor or a large ligand, or was on Mo or a silicide.", "In all 26 whole reactions that were checked against tabulated enthalpies (of metal halides, carbonyls and RuO₄), all four methods put the way from the gaseous precursor to the film too far uphill, by a mean 1.6 to 1.9 eV a molecule (47% to 57% of the mean size). Their spread doesn't show this error, and how it's shared among the steps is unknown.", "A random 162 steps were searched again on PET-MAD alone, about three times as hard and from another seed. In rev-vdW-DF2 its top was over 0.1 eV lower (about 14% of a typical barrier) in 24, and that much higher in 11. Only 10 of the lower ones were converged saddles that lead to the products, and those were at most 0.5 eV lower.", "As a test of the program alone, VASP made r²SCAN+rVV10 single points on the same structures for 1099 steps of smaller fragments without spin. Its barriers differed from our DFT code's by a mean 0.004 eV (0.6% of their mean size), and by at most 0.03."], "outcome": "The top is a saddle that was converged on DFT's forces, with a negative curvature along its mode. DFT relaxations from its two sides gave the structures before and after it. Those could stop at 0.05 eV/Å, so either may be a shelf and no true minimum.", "top_above_the_reactants_eV": {"rev-vdW-DF2": 0.7, "r²SCAN+rVV10": 0.76, "optB88-vdW": 0.71, "RPBE": 0.66, "range": "0.10 eV, 14% of their mean size (0.06 eV without RPBE)"}, "top_above_the_free_molecule_eV": {"rev-vdW-DF2": -1.66, "r²SCAN+rVV10": -1.74, "optB88-vdW": -1.67, "RPBE": -0.48, "range": "1.26 eV, 91% of their mean size (0.08 eV without RPBE)", "signs": "agree"}, "reaction_energy_eV": {"rev-vdW-DF2": 0.44, "r²SCAN+rVV10": 0.56, "optB88-vdW": 0.41, "RPBE": 0.17, "range": "0.39 eV, 99% of their mean size (0.15 eV without RPBE)", "signs": "agree"}, "rates": {"about": "By transition-state theory, at kT/h over the highest in free energy of the top and the two sides, with no tunnelling, diffusion or count of equivalent paths. Where two fragments meet, a constant is per site, and is to be multiplied by both coverages. The adsorbate's atoms vibrate harmonically on a rigid slab, with imaginary modes and those under 50 cm⁻¹ raised to that, which understates the entropy of what is loosely bound.", "°C": [200, 300, 400], "forward": {"rev-vdW-DF2_zero_point_change_to_the_top_eV": -0.05, "rev-vdW-DF2_prefactor_over_the_top_at_300_°C_per_s": "4.6e+13", "log10_rate_constant_per_s": {"rev-vdW-DF2": [6.6, 7.9, 8.8], "r²SCAN+rVV10": [6.0, 7.4, 8.4], "optB88-vdW": [6.5, 7.8, 8.7], "RPBE": [7.1, 8.3, 9.2], "range": [1.1, 0.9, 0.8], "range_without_RPBE": [0.6, 0.5, 0.4]}}, "backward": {"rev-vdW-DF2_zero_point_change_to_the_top_eV": -0.02, "rev-vdW-DF2_prefactor_over_the_top_at_300_°C_per_s": "7.2e+11", "log10_rate_constant_per_s": {"rev-vdW-DF2": [9.3, 9.7, 10.1], "r²SCAN+rVV10": [9.9, 10.2, 10.5], "optB88-vdW": [8.8, 9.3, 9.7], "RPBE": [6.8, 7.7, 8.3], "range": [3.1, 2.5, 2.2], "range_without_RPBE": [1.1, 0.9, 0.8]}}, "from_the_gas": {"about": "Of an ideal gas that is trapped at every collision, and then either leaves or takes this step, on 15 sites a nm².", "collisions_per_site_and_s_at_10_Pa": [6200.0, 5600.0, 5200.0], "log10_chance_per_collision": {"rev-vdW-DF2": [0.0, 0.0, 0.0], "r²SCAN+rVV10": [0.0, 0.0, 0.0], "optB88-vdW": [0.0, 0.0, 0.0], "RPBE": [-0.5, -1.1, -1.5], "range": [0.5, 1.1, 1.5], "range_without_RPBE": [0.0, 0.0, 0.0]}}}, "in_rev-vdW-DF2": {"apart": {"Ti(CH3)Cl3*": "Ti to 4 Al and 1 Ti; C to 1 Al; Cl to 1 Al (×3)", "TiCl3*": "Ti to 4 Al and 1 Ti; Cl to 1 Al (×3)", "CH3*": "C to 1 Al"}, "along_the_path": {"before": {"eV_against_the_top_on_the_structures_mesh": -0.7, "parting_Ti1–C2_Å": 2.32, "bonded": "Ti to 4 Al and 1 Ti; C to 1 Al; Cl to 1 Al (×3)"}, "top": {"eV_against_the_top_on_the_structures_mesh": 0.0, "parting_Ti1–C2_Å": 3.58, "bonded": "Ti to 4 Al and 1 Ti; C to 2 Al; Cl to 1 Al (×3)"}, "after": {"eV_against_the_top_on_the_structures_mesh": -0.02, "parting_Ti1–C2_Å": 3.92, "bonded": "Ti to 4 Al and 1 Ti; C to 2 Al; Cl to 1 Al (×3)"}}, "at_the_top": {"bonds_to_the_slab_Å": {"Ti1–Ti(s)": [2.67], "Ti1–Al(s)": [2.82, 2.89, 2.93, 3.08], "C2–Al(s)": [2.12, 2.45], "Cl6–Al(s)": [2.5], "Cl7–Al(s)": [2.44], "Cl8–Al(s)": [2.4]}, "own_bonds_Å": {"C2–H3": 1.1, "C2–H4": 1.1, "C2–H5": 1.11, "Ti1–Cl6": 2.35, "Ti1–Cl7": 2.38, "Ti1–Cl8": 2.39}, "bader_charge_e": -1.87, "bader_charges_e": {"Ti1": 1.13, "C2": -0.8, "H3": 0.03, "H4": 0.04, "H5": -0.04, "Cl6": -0.73, "Cl7": -0.75, "Cl8": -0.74}, "work_function_eV": {"clean": 4.29, "with_it": 4.45}, "d_band_centre_of_the_bonded_atoms_when_clean_eV": 1.13, "largest_move_of_a_slab_atom_Å": 0.17, "wavenumbers_cm-1": "47i 55 67 77 98 116 124 132 145 151 158 182 292 293 342 369 511 604 1185 1361 1380 2819 2930 3017", "structure_Å": "Ti1 0.00 0.00 1.50; C2 2.34 -2.69 1.81; H3 1.41 -2.64 2.39; H4 3.12 -2.07 2.29; H5 2.75 -3.71 1.96; Cl6 -1.25 -1.75 2.45; Cl7 1.95 0.93 2.50; Cl8 -1.49 1.63 2.41; Ti(s) 0.05 -0.09 -1.17; Al(s) 2.22 -1.55 0.03; Al(s) -2.01 -1.52 0.09; Al(s) 2.25 1.25 0.09; Al(s) -2.03 1.36 0.09; Al(s) 2.17 -4.27 -0.05"}}, "doubts": ["Some of these results are doubtful; see the notes after them."], "notes_on_the_results": {"doubts": ["TiCl3* has a moment, but r²SCAN+rVV10 would make the whole slab a magnet. So that method ran without spin, and its energy includes rev-vdW-DF2's change with spin, of -0.01 eV.", "TiCl3* has a moment in RPBE that differs from rev-vdW-DF2's by over 2 μB, so that energy may include the slab's own magnetism."]}, "run_times": ["a search for a fragment's poses with the learned potential PET-MAD (92 atoms): 930 s on 16 vCPUs (AMD EPYC).", "a search for a step's saddles with the learned potential PET-MAD (92 atoms): 1,466 s on 16 vCPUs (AMD EPYC).", "rev-vdW-DF2 search for a saddle and its ends in our DFT code, with the learned potential PET-MAD choosing the steps, 2 runs (92 atoms): 452 to 705 s each on 16 vCPUs (AMD EPYC).", "rev-vdW-DF2 relaxation of a slab in our DFT code (84 atoms): 24 s on 16 vCPUs (AMD EPYC).", "rev-vdW-DF2 single point on a slab in our DFT code, with a search for lower electronic states, 3 runs (84 to 92 atoms): 22 to 477 s each on 16 vCPUs (AMD EPYC, Intel Xeon).", "r²SCAN+rVV10 single point on a slab in our DFT code, with a search for lower electronic states, 2 runs (84 to 92 atoms): 85 to 141 s each on 16 vCPUs (AMD EPYC).", "optB88-vdW single point on a slab in our DFT code, with a search for lower electronic states, 2 runs (84 to 92 atoms): 35 to 183 s each on 16 vCPUs (AMD EPYC, Intel Xeon).", "RPBE single point on a slab in our DFT code, with a search for lower electronic states, 2 runs (84 to 92 atoms): 26 to 299 s each on 16 vCPUs (AMD EPYC, Intel Xeon).", "searches for saddles and their ends with a learned potential, and not DFT (92 atoms): 42 s on one shared H100.", "rev-vdW-DF2 force constants of an adsorbate by finite differences in our DFT code, 2 runs (92 atoms): 351 to 810 s each on 16 vCPUs (AMD EPYC, Intel Xeon)."]}